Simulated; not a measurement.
{"formula": "CoPtP", "space_group": "P4/nmm", "property": "relaxed structure and formation energy", "method": {"name": "r²SCAN", "program": "our DFT code", "known_error": "On compounds other than oxides and halides in our tests, it missed measured formation enthalpies by 0.06 eV per atom and volumes by 1.6% on average. Its competing phases and elements may have used any of our builds. Put on one zero, their energies agreed within 0.13 meV per atom in nine of ten, but about one magnetic run in fifty ended in another state."}, "notes": ["A learned potential took the relaxation's first steps, and DFT finished it. No distortion of lower symmetry was looked for, except any that an order of spins or orbitals brings, so the crystal may be unstable against one.", "The values with spin–orbit coupling rest on a further run, with no atom moved. All the others leave it out. In our tests on six compounds, our DFT code and VASP differed by 0.01 eV per atom on average in the coupling's effect on the formation energy.", "The hull is built from a list of measured and predicted phases of these elements, in the same method. Most of those were relaxed by a learned potential and then loosely by DFT, which in a few left the potential's cell as it was.", "In our tests the cohesive energies of 22 transition metals missed by 0.4 eV per atom on average, and a compound carries its elements' errors in proportion.", "The states at the Fermi level are averaged over about 0.1 eV.", "r²SCAN puts the magnetic metals Cr, Fe and Co too low in energy beside many of their compounds, so one that has been made can seem unstable, most of all where that element is among its competing phases. In our tests, the formation energies of CoSb, Co₂P, Zr₂Co, HfCo₂, FeGe, FeSi and Cr₃Si lay about 0.1 to 0.2 eV per atom above measured ones, but those of Pt's alloys with Cr or Fe (CrPt₃, FePt, FePt₃ and Fe₃Pt) lay about as far below."], "structure": {"origin_choice": 2, "cell": {"a": 3.622, "c": 5.734}, "sites": [["Co", "2a", 0.75, 0.25, 0], ["Pt", "2c", 0.25, 0.25, 0.3867], ["P", "2c", 0.25, 0.25, 0.7826]], "relaxed_in": "r²SCAN", "before_relaxation": {"source": "a calculated one from the Alexandria database", "space_group": "P4/nmm", "origin_choice": 2, "cell": {"a": 3.65, "c": 5.773}, "sites": [["Co", "2a", 0.75, 0.25, 0], ["Pt", "2c", 0.25, 0.25, 0.3847], ["P", "2c", 0.25, 0.25, 0.7815]]}}, "values": {"formation_energy_eV_per_atom": -0.422, "energy_above_hull_meV_per_atom": 50, "cohesive_energy_eV_per_atom": 5.02, "band_gap_eV": 0.0, "states_at_fermi_level_per_eV_per_atom": 0.24, "unenhanced_sommerfeld_coefficient_mJ_per_K2_per_mol_of_atoms": 0.56, "density_g_per_cm3": 12.58, "volume_Å3_per_atom": 12.54, "magnetic_order": "none", "formation_energy_with_spin_orbit_eV_per_atom": -0.4, "band_gap_with_spin_orbit_eV": 0.0, "states_at_fermi_level_with_spin_orbit_per_eV_per_atom": 0.25, "dimensions_of_bonding": 3, "is_polar": false, "nearest_neighbours_Å": {"Co–P": 2.2, "Pt–P": 2.27}, "neighbours": {"Co": "4 P at 2.20 Å, 4 Co at 2.56 Å and 4 Pt at 2.86 Å [CoP₄ tetrahedron]", "Pt": "5 P (1 at 2.27 and 4 at 2.74 Å), 4 Co at 2.86 Å and 4 Pt at 2.87 Å", "P": "4 Co at 2.20 Å and 5 Pt (1 at 2.27 and 4 at 2.74 Å)"}, "lowest_mixture_of_other_formulas": [{"formula": "Co2P", "space_group": "Fm-3m", "share_of_atoms": 0.5, "formation_energy_eV_per_atom": -0.455, "structure_is_by_analogy": true}, {"formula": "Pt5P2", "space_group": "C2/c", "share_of_atoms": 0.438, "formation_energy_eV_per_atom": -0.445, "structure_is_from": "the Materials Project"}, {"formula": "PtP2", "space_group": "Pa-3", "share_of_atoms": 0.062, "formation_energy_eV_per_atom": -0.794, "structure_is_from": "the Materials Project"}], "energy_above_that_mixture_meV_per_atom": 50}, "notes_on_the_results": {"notes": ["Through its 4 P, Co shares edges with 4 Co and 4 Pt, and corners with 4 Co (Co–P–Co 111°) and 12 Pt. Through its 5 P, Pt shares edges with 4 Co and 8 Pt, and corners with 12 Co and 4 Pt (Pt–P–Pt 138°).", "The formation energy is relative to ferromagnetic fcc Co (lower in r²SCAN than its usual form), fcc Pt and black P (measured enthalpies usually start from red P or else from white P, which lies higher).", "The Co₂P in the mixture lies 50 meV per atom below a measured form, which is in space group Pnma (COD 9009202).", "Learned potentials relaxed some other structures of this formula and put them higher, and DFT didn't calculate them. The nearest is in space group P-62m, and is estimated to lie about 90 meV per atom higher.", "The relaxed crystal is itself among the listed phases, one built by analogy with a form of CoPdP.", "No lower state came from starting with parallel or opposed spins. The first, coarse run had moments, which died in the relaxation.", "Its electrons could fill whole bands, but these overlap the next by at least 0.93 eV."]}, "run_times": {"relaxation_and_ground_state": ["The learned potential PET-OMat, first guess at the structure, which DFT may not use (6 atoms): 8 s on 4 vCPUs (AMD EPYC).", "Our DFT code, r²SCAN single point, 11 runs: from 5 s (6 atoms, 392 k-points, light settings) to 20 s (12 atoms, 200 k-points, spin-polarised, light settings) on 4 vCPUs, summing to 1.9 min.", "Our DFT code, r²SCAN relaxation, 3 runs (6 atoms): from 6 s (1,210 k-points, 5 steps) to 14 s (500 k-points, spin-polarised, 6 steps) on 16 vCPUs (AMD EPYC), summing to 27 s.", "Our DFT code, r²SCAN single point with band energies (6 atoms, 576 k-points, bands at 260 k-points): 13 s on 4 vCPUs (AMD EPYC).", "Our DFT code, r²SCAN single point with density of states (6 atoms, 256 k-points, 2,048-point k-mesh for the density of states): 10 s on 4 vCPUs (AMD EPYC).", "Our DFT code, r²SCAN+SOC single point with density of states (6 atoms, 256 k-points, 2,048-point k-mesh for the density of states): 11 s on 16 vCPUs (AMD EPYC).", "Together these used 20 vCPU-minutes."]}}